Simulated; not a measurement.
{"formula": "Na3VB6O13", "space_group": "P2_12_12_1", "property": "relaxed structure and ground state", "method": {"name": "r²SCAN", "program": "VASP 6.6.1", "in_general": "The crystal is relaxed with density functional theory in VASP, a plane-wave PAW code, using r²SCAN, a meta-GGA functional, with spin. DFT starts from a learned potential's guess (PET-MAD or PET-OMat) where that lies near the starting structure, and from the starting structure too where the guess goes far. A few collinear magnetic orders are tried wherever a moment survives, and the relaxation keeps the starting symmetry unless such an order lowers it. All this is at 0 K, for perfectly ordered crystals, without zero-point energy, spin–orbit coupling, a Hubbard U or long-range dispersion forces. VASP gives the energies, forces and stresses, and our own optimiser moves the atoms and the cell, with the stress corrected for the finite cutoff."}, "values": {"volume_Å3_per_atom": 10.53, "density_g_per_cm3": 2.69, "formation_energy_eV_per_atom": -2.548, "cohesive_energy_eV_per_atom": 6.08, "band_gap_eV": 3.84, "least_direct_gap_eV": 3.84, "magnetic_order": "none"}, "structure": {"cell": {"a": 7.649, "b": 10.173, "c": 12.445}, "sites": [["Na", "4a", 0.1309, 0.0044, 0.0194], ["Na", "4a", 0.2321, 0.2915, 0.2643], ["Na", "4a", 0.2429, 0.7265, 0.2622], ["V", "4a", 0.0503, 0.9886, 0.7465], ["B", "4a", 0.0331, 0.63, 0.078], ["B", "4a", 0.0334, 0.3706, 0.0769], ["B", "4a", 0.0937, 0.0015, 0.2738], ["B", "4a", 0.1968, 0.2737, 0.5057], ["B", "4a", 0.1993, 0.7263, 0.5048], ["B", "4a", 0.2264, 0.5014, 0.9423], ["O", "4a", 0.0259, 0.8428, 0.8021], ["O", "4a", 0.029, 0.1176, 0.3107], ["O", "4a", 0.0445, 0.0983, 0.8437], ["O", "4a", 0.035, 0.8847, 0.3134], ["O", "4a", 0.1063, 0.8397, 0.497], ["O", "4a", 0.1124, 0.5004, 0.0417], ["O", "4a", 0.1136, 0.1572, 0.4916], ["O", "4a", 0.1225, 0.5172, 0.844], ["O", "4a", 0.1553, 0.3855, 0.4484], ["O", "4a", 0.1666, 0.7288, 0.0762], ["O", "4a", 0.1701, 0.2736, 0.0797], ["O", "4a", 0.1741, 0.6209, 0.4371], ["O", "4a", 0.2242, 0.0014, 0.1975]], "relaxed_in": "r²SCAN", "starting_structure": "a measured one from the Crystallography Open Database", "before_relaxation": {"space_group": "P2_12_12_1", "cell": {"a": 7.736, "b": 10.188, "c": 12.57}, "sites": [["Na", "4a", 0.1306, 0.0018, 0.0246], ["Na", "4a", 0.2315, 0.2884, 0.2622], ["Na", "4a", 0.236, 0.721, 0.2615], ["V", "4a", 0.0479, 0.9927, 0.7483], ["B", "4a", 0.0315, 0.6298, 0.0751], ["B", "4a", 0.0324, 0.3701, 0.0746], ["B", "4a", 0.096, 0.0005, 0.2776], ["B", "4a", 0.1987, 0.2742, 0.5053], ["B", "4a", 0.1994, 0.726, 0.5051], ["B", "4a", 0.225, 0.5015, 0.9411], ["O", "4a", 0.0269, 0.8519, 0.8116], ["O", "4a", 0.0315, 0.117, 0.3147], ["O", "4a", 0.0365, 0.1083, 0.8386], ["O", "4a", 0.0358, 0.884, 0.3163], ["O", "4a", 0.108, 0.8393, 0.4981], ["O", "4a", 0.11, 0.4998, 0.0392], ["O", "4a", 0.1118, 0.1585, 0.4954], ["O", "4a", 0.124, 0.5103, 0.8428], ["O", "4a", 0.1614, 0.3841, 0.4459], ["O", "4a", 0.1652, 0.7283, 0.0754], ["O", "4a", 0.1669, 0.2728, 0.077], ["O", "4a", 0.1709, 0.6195, 0.4392], ["O", "4a", 0.2247, 0.0007, 0.2017]]}}, "measured": ["The calculation began from the structure of COD 4502270 (Fan et al., Crystal Growth & Design, 2009, doi:10.1021/cg900877h)."], "notes_on_the_results": {"notes": ["Relaxed Na₃VB₆O₁₃: space group P2_12_12_1, 92 atoms in the primitive cell, 10.53 Å³ per atom, 2.69 g/cm³", "Neighbours: Na1 has 8 O at 2.33 to 2.90 Å [1 more O at 3.26 Å]. Na2 has 7 O (6 at 2.35 to 2.55 and 1 at 2.96 Å) [1 more O at 3.07 Å]. Na3 has 8 O at 2.35 to 2.91 Å [1 more O at 3.31 Å]. V has 4 O (2 at 1.65, 1 at 1.76 and 1 at 1.83 Å) [VO₄ tetrahedron, uneven bonds, angles 103 to 119°]. B1, B2 and B6 have 4 O at 1.43 to 1.52 Å. B3, B4 and B5 have 3 O at 1.36 to 1.38 Å. O1 has 1 V at 1.65 Å and 2 Na at 2.35 and 2.41 Å. O2, O4, O9 and O12 have 2 B at 1.36 to 1.47 Å (121 to 124° apart) and 2 Na at 2.35 to 2.67 Å. O3 has 1 V at 1.65 Å and 3 Na (1 at 2.48, 1 at 2.62 and 1 at 2.96 Å). O5 and O7 have 2 B at 1.36 to 1.44 Å (128° apart) and 1 Na at 2.58 Å. O6 has 3 B (1 at 1.51 and 2 at 1.52 Å). O8 and O13 have 1 B at 1.38 to 1.47 Å, 1 V at 1.76 to 1.83 Å (B–O–V 117 to 157°) and 2 Na (1 at 2.33 to 2.45 and 1 at 2.87 to 2.91 Å). O10 and O11 have 2 B at 1.37 to 1.44 Å (121 to 123° apart) and 2 Na (1 at 2.35 to 2.39 and 1 at 2.86 to 2.90 Å). The shortest Na–B distance is 2.90 Å, Na–V 3.21 Å and Na–Na 3.71 Å.", "DFT ends in this structure both from the starting structure and from a learned potential's guess.", "Formation energy: −2.548 eV per atom, from bcc Na (space group Im-3m), bcc V (space group Im-3m), α-rhombohedral B (space group R-3m) and O₂ molecules.", "Magnetism: no moments survive from a start with parallel spins.", "Band gap (r²SCAN): 3.84 eV, direct, at Γ."]}, "run_times": {"this_calculation": ["The learned potential PET-OMat, first guess at the structure, which DFT may not use (92 atoms): 46 s on 4 vCPUs (AMD EPYC).", "VASP, r²SCAN single point, 3 runs (92 atoms): from 32 min to 50 min (both of those: 8 k-points, spin-polarised, light settings) on 16 vCPUs (Intel Xeon), summing to 2.0 h.", "The learned potential PET-OMat, finite-difference Hessian to precondition DFT's relaxation, 2 runs (92 atoms): 45 to 50 s each on 4 vCPUs (AMD EPYC).", "VASP, r²SCAN relaxation, 2 runs (92 atoms): 60 min (4 k-points, 6 steps) and 83 min (8 k-points, 8 steps) on 16 vCPUs (Intel Xeon).", "VASP, r²SCAN single point with band energies (92 atoms, 12 k-points, bands at 49 k-points): 2.3 h on 16 vCPUs (AMD EPYC).", "Together these used 107 vCPU-hours."]}}